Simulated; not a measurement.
{"formula": "Rb2GeS3", "space_group": "C2/m", "property": "refractive index and optical absorption", "method": {"name": "r²SCAN+rVV10 by independent particles, moved to HSE06's gap, without excitons, local fields, phonons or spin–orbit coupling", "program": "dft", "known_error": "In our tests on 54 crystals with direct gaps over 1.2 eV, it missed the refractive index measured below the gap by 3% on average, while Abbe numbers were about a quarter too high, and absorption near the edge was often only half the measured."}, "notes": ["The onsets share the error of HSE06's gap. In our tests on 150 semiconductors to which it gave 1 to 4 eV, HSE06 missed the measured gap by 0.3 eV on average, and was up to about 1 eV too narrow in ionic ones.", "Coordinates of k are in the reciprocal axes of the conventional cell.", "The remaining notes are on the crystal's structure and ground state.", "The gap in r²SCAN+rVV10 is typically 20 to 30% too narrow, by our tests."], "caution": "The crystal's structure or ground state is in some doubt; see the notes after the results.", "values": {"refractive_index_at_long_wavelengths": 1.94, "electronic_permittivity": 3.78, "refractive_index_at_589_nm": 2.01, "refractive_index_at_589_nm_by_polarisation": {"along b": 1.93, "at 10° from a": 2.04, "nearly perpendicular to the ab plane": 2.05}, "birefringence_at_long_wavelengths": 0.107, "birefringence_at_589_nm": 0.124, "abbe_number": 21, "onset_of_direct_absorption_at_1_per_μm_eV": 3.78, "onset_above_band_gap_eV": 0.39, "onset_of_direct_absorption_at_10_per_μm_eV": 4.38, "direct_absorption_at_589_nm_per_μm": 0, "efficiency_of_an_ideal_solar_cell_0.5_μm_thick_by_direct_absorption_percent": 0.3}, "structure": {"cell": {"a": 13.328, "b": 6.864, "c": 9.581, "beta": 124.89}, "sites": [["Rb", "4i", 0.082, 0, 0.3626], ["Rb", "4i", 0.3059, 0, 0.1844], ["Ge", "4i", 0.3804, 0, 0.8144], ["S", "4g", 0, 0.2552, 0], ["S", "4i", 0.2035, 0, 0.7739], ["S", "4i", 0.3873, 0, 0.5949]], "relaxed_in": "r²SCAN+rVV10", "starting_structure": "a measured one from the Crystallography Open Database"}, "ground_state": {"method": "r²SCAN+rVV10", "program": "dft", "energy_above_hull_meV_per_atom": 0, "magnetic_order": "none"}, "notes_on_the_results": {"notes": ["Every transition is moved up by 0.76 eV, which makes the least direct gap 3.48 eV, as in HSE06. The band gap in HSE06 is 3.39 eV, and without phonons nothing is absorbed between the two.", "The transition across r²SCAN+rVV10's least direct gap, at the zone-boundary point k = (1, 0, −0.5), is forbidden or nearly so: its Kane energy 2|p|²/m is under 0.01 eV. The first transition at that point whose mean Kane energy is 1 eV or more lies 1.95 eV higher.", "Direct absorption that is under 1 per μm, but can still matter in a thick piece, begins at the least direct gap of 3.48 eV.", "Some polarisation reaches 1 per μm at 3.75 eV, and at 3.98 eV all of them do, a spread of 0.23 eV. The first polarisation lies along b and the last at 55° from c, 90° apart.", "Up to 10 eV, the mean ε₂, smoothed, has peaks of 3.4 at 5.4 eV, 7.6 at 7.5 eV and 5.9 at 8.5 eV.", "The remaining notes are on the crystal's structure and ground state.", "Learned potentials relaxed some other structures of this formula and put them higher, and DFT didn't calculate them, so one may still be lower."]}, "run_times": {"this_property": ["HSE06 single point with band energies (12 atoms, 30 k-points, bands at 4 k-points): 18 s on 16 vCPUs (AMD EPYC).", "r²SCAN+rVV10 single point with independent-particle optics, 2 runs (12 atoms, 48 k-points): 35 s (1 k-point for the optics, 27 empty bands) and 7.8 min (64 empty bands) on 4 vCPUs (AMD EPYC).", "Together these used 38 vCPU-minutes."]}}